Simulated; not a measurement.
{"material": "amorphous SiO₂/largely crystalline HfO₂ with an oxide layer of 50% Al and 50% In", "family": "dipole layers between amorphous silica and largely crystalline hafnia", "design": {"dopant": "Al", "codopant": "In", "share": 50}, "added_cations_1e14_per_cm2": {"Al": 3.63, "In": 3.63}, "method": "Learned potentials made this structure. NEP89 quenched the two films, and PET-MAD relaxed them, and then, with every mass set to 25 u, melted the middle of the stack at 5000 K, held it at 3200 K for 4.5 ps, cooled it to 1400 K in 9 ps and then to 100 K, and relaxed it. r²SCAN at 500 eV (PAW, Γ point, dipole correction) then relaxed it for up to 12 steps, towards 0.12 eV/Å. Atoms tagged 0 stayed where the potentials put them, and those tagged 2 moved as one body. The undoped stacks' and crystalline oxides' values were calculated beforehand in the DFT code, with the same PAW files. A threshold shift is the vacuum step of a blank, which is the same stack with a layer of HfO₂, less this stack's.", "check_against_measurements": "This method missed its check: for six elements, differences between mean shifts were 0.32 V off, where 0.25 was allowed and predicting no change gives 0.44. That supports a large change's direction, and not its size. The other quantities are unchecked. Measured with Al alone, in other stacks: +40 mV for each 10¹⁴/cm² (Suarez-Segovia et al., IEEE Electron Device Letters), and +0.12 V for 0.56 nm of its oxide (Zheng et al., IEEE Transactions on Electron Devices, 2022). No measured shift was compared for In.", "limits": "There is no silicon channel, gate metal or fixed charge, and the layer was put at the interface by hand. The potentials have no explicit long-range electrostatics. PET-MAD's energies favour large dipoles more than r²SCAN's do, so it probably exaggerates differences between layers. The slab's free faces can set its gap. The melt's height is fixed by an assumed volume for each oxide, which the added thickness mostly repeats.", "note": "This is one small glass. Its step scatters from glass to glass by 0.6 to 1.2 V, depending on the layer, so only the mean of many is a prediction. A state's shares are as the DFT code divides it among the atoms, and another division would give other shares.", "zero_of_the_shifts": "The blank only adds HfO₂ to HfO₂, which should shift nothing, yet its vacuum step lies 0.26 ± 0.05 V from that of the stack with no layer, for an unknown cause. So the zero of these shifts is unsure by about that much, and those from the blank were mostly more negative than the measured ones.", "threshold_shift_of_all_cells_V": {"mean": 0.037, "standard_error": 0.075, "cells": 128, "mean_from_the_stack_with_no_layer": 0.302}, "r2SCAN": {"vacuum_step_hafnia_less_silica_eV": -1.301, "slab_gap_eV": 3.336, "highest_filled_state_shares": {"O": 0.95, "Si": 0.02, "Hf": 0.01, "In": 0.01, "Al": 0.01}, "lowest_empty_state_shares": {"O": 0.54, "Si": 0.03, "Hf": 0.04, "In": 0.37, "Al": 0.02}, "threshold_shift_V": 0.011, "largest_force_left_eV_per_angstrom": 0.085, "dopants": {"Al": {"effective_coordination_number": 3.96, "oxygen_bond_angstrom": 1.76, "share_of_its_oxygens_on_Si": 0.5, "share_of_its_oxygens_on_Hf": 0.43}, "In": {"effective_coordination_number": 3.85, "oxygen_bond_angstrom": 2.064, "share_of_its_oxygens_on_Si": 0.5, "share_of_its_oxygens_on_Hf": 0.33}}, "Si_O_Si_bridges": 41, "oxygens_on_one_Si": 14, "O_O_bonds": 0}, "structure_from_the_learned_potentials": {"cell_angstrom": [10.5, 10.5, 29.0], "elements": "O Si O Si O O O Si Si Si Si O O O O O O O Si O O O O O O O O Si Si O O O Si Si Si Si O O O O O Si O Si Si O O Si O O O Si Si Si O O Si O O O O O O O O O O Si Si O O Si O O O Hf Hf O O O O Hf Hf O O Hf O O O Hf Hf O Hf O O O O O O Hf Hf Hf O Hf Hf O O O O O O O O O Hf Hf Hf O O O O Hf Hf O O O Hf O O Hf O Hf Hf O Hf O O O O Hf O O O O In O O In In O Al O In O Al O O O Al Al O O O O", "tags": "00011100100010000111001100100010110000110000111000011111110011111011111012211122112222122111112111222211121111111112222122222211112121212212222211111111111111111111", "positions_angstrom": [[5.39, 8.342, 5.98], [2.246, 3.444, 6.064], [2.34, 6.485, 8.048], [0.673, 8.908, 11.347], [9.151, 5.1, 10.894], [3.421, 9.686, 13.795], [1.194, 2.421, 5.346], [0.856, 8.887, 6.562], [7.749, 4.524, 10.255], [4.861, 2.137, 6.678], [2.404, 6.354, 6.419], [0.125, 1.775, 7.671], [9.837, 9.263, 10.433], [1.341, 10.381, 6.125], [5.27, 7.155, 8.295], [6.27, 3.005, 6.69], [5.158, 4.375, 8.539], [3.406, 3.679, 10.288], [1.059, 1.436, 11.463], [4.808, 6.725, 12.688], [3.773, 2.955, 5.771], [7.704, 4.504, 8.574], [6.337, 9.271, 14.036], [3.569, 4.43, 12.854], [3.962, 6.274, 6.05], [1.108, 8.76, 8.16], [1.934, 8.225, 10.457], [6.443, 4.4, 7.543], [5.823, 9.786, 6.594], [7.312, 9.922, 6.005], [7.708, 0.424, 10.386], [1.628, 7.661, 5.824], [3.759, 5.845, 13.625], [6.848, 1.605, 11.071], [0.986, 2.712, 8.651], [5.941, 8.342, 9.151], [6.418, 5.698, 6.551], [5.719, 9.681, 8.222], [8.851, 8.718, 14.67], [2.28, 6.387, 13.945], [4.353, 1.982, 8.229], [0.433, 1.247, 6.168], [5.031, 0.62, 6.12], [8.786, 10.09, 6.557], [7.426, 8.088, 14.402], [5.207, 8.586, 10.584], [7.961, 2.636, 14.147], [1.553, 7.498, 9.061], [9.752, 8.802, 6.294], [9.444, 0.815, 5.706], [1.853, 4.984, 5.729], [2.62, 3.822, 11.693], [0.17, 5.147, 10.292], [6.345, 6.036, 12.466], [10.117, 1.93, 11.929], [1.27, 10.368, 11.772], [2.578, 9.578, 15.189], [5.579, 2.248, 10.313], [0.121, 3.906, 9.298], [8.699, 10.322, 8.173], [7.558, 8.339, 9.451], [6.63, 5.524, 10.931], [4.347, 5.8, 15.155], [0.312, 6.54, 9.535], [1.417, 1.75, 9.884], [2.088, 3.343, 7.663], [1.35, 4.83, 11.384], [8.486, 9.691, 9.645], [4.589, 3.088, 9.372], [7.742, 3.052, 11.063], [6.247, 0.919, 12.41], [5.295, 6.881, 6.694], [6.491, 9.353, 18.155], [7.856, 0.607, 23.65], [7.527, 9.357, 21.836], [4.599, 6.019, 19.473], [7.379, 0.784, 18.159], [8.94, 7.707, 19.768], [10.296, 0.612, 23.599], [4.999, 9.364, 21.64], [0.336, 7.876, 12.51], [2.155, 4.092, 18.247], [1.165, 4.107, 22.125], [2.604, 4.106, 23.652], [5.046, 7.612, 23.598], [9.001, 5.858, 23.225], [8.533, 2.755, 18.548], [7.855, 4.107, 23.654], [2.278, 2.357, 21.837], [10.156, 2.146, 19.542], [7.634, 7.602, 18.274], [0.931, 2.276, 18.014], [7.178, 4.154, 18.151], [6.175, 0.718, 20.008], [2.605, 0.606, 23.651], [2.976, 0.46, 16.128], [10.051, 5.182, 13.637], [5.333, 2.328, 14.818], [7.528, 2.359, 21.838], [3.75, 5.857, 23.226], [3.751, 9.356, 23.225], [6.415, 4.109, 22.126], [1.155, 9.507, 17.899], [10.283, 6.042, 19.476], [10.325, 9.224, 19.35], [2.277, 9.357, 21.837], [0.991, 0.578, 19.992], [6.255, 7.543, 20.004], [8.566, 5.623, 18.394], [0.63, 4.104, 19.895], [7.644, 0.636, 16.285], [6.138, 4.157, 19.89], [0.964, 9.67, 15.116], [0.969, 5.771, 17.854], [4.747, 2.36, 19.508], [1.164, 0.608, 22.126], [9.001, 2.358, 23.227], [10.296, 4.113, 23.596], [10.25, 2.364, 21.641], [9.287, 8.565, 17.442], [7.856, 7.607, 23.651], [1.165, 7.608, 22.123], [9.001, 9.357, 23.226], [2.605, 7.606, 23.649], [10.249, 9.367, 21.64], [10.249, 5.866, 21.64], [5.016, 9.286, 19.588], [9.052, 0.373, 19.251], [3.448, 2.455, 17.87], [2.26, 6.371, 16.198], [2.278, 5.856, 21.837], [2.179, 0.637, 18.101], [6.415, 7.608, 22.125], [6.346, 4.771, 13.424], [6.414, 0.607, 22.125], [3.762, 7.803, 19.429], [7.528, 5.857, 21.839], [10.296, 7.612, 23.596], [3.539, 4.122, 19.791], [3.75, 2.356, 23.227], [5.0, 2.363, 21.643], [5.045, 4.112, 23.598], [5.046, 0.609, 23.597], [4.999, 5.866, 21.642], [6.897, 0.778, 14.426], [2.999, 8.224, 16.044], [3.497, 5.662, 17.773], [4.906, 9.269, 12.467], [9.36, 3.504, 12.917], [6.029, 6.128, 17.913], [10.184, 8.668, 15.839], [0.951, 7.595, 20.022], [3.551, 2.519, 15.731], [3.743, 0.407, 19.338], [6.571, 3.571, 14.63], [6.659, 4.445, 16.154], [6.049, 2.368, 17.973], [2.278, 4.109, 16.09], [5.795, 6.001, 16.141], [0.46, 6.634, 13.729], [6.907, 7.286, 15.743], [0.427, 7.069, 15.486], [7.364, 7.154, 13.034], [2.166, 2.376, 12.261]]}, "structure_after_r2SCAN": {"cell_angstrom": [10.5, 10.5, 29.0], "elements": "O Si O Si O O O Si Si Si Si O O O O O O O Si O O O O O O O O Si Si O O O Si Si Si Si O O O O O Si O Si Si O O Si O O O Si Si Si O O Si O O O O O O O O O O Si Si O O Si O O O Hf Hf O O O O Hf Hf O O Hf O O O Hf Hf O Hf O O O O O O Hf Hf Hf O Hf Hf O O O O O O O O O Hf Hf Hf O O O O Hf Hf O O O Hf O O Hf O Hf Hf O Hf O O O O Hf O O O O In O O In In O Al O In O Al O O O Al Al O O O O", "tags": "00011100100010000111001100100010110000110000111000011111110011111011111012211122112222122111112111222211121111111112222122222211112121212212222211111111111111111111", "positions_angstrom": [[5.39, 8.342, 5.98], [2.246, 3.444, 6.064], [2.34, 6.485, 8.048], [0.693, 8.933, 11.302], [9.173, 5.075, 10.914], [3.445, 9.847, 13.549], [1.194, 2.421, 5.346], [0.856, 8.887, 6.562], [7.772, 4.526, 10.232], [4.861, 2.137, 6.678], [2.404, 6.354, 6.419], [0.125, 1.775, 7.671], [9.852, 9.286, 10.4], [1.341, 10.381, 6.125], [5.27, 7.155, 8.295], [6.27, 3.005, 6.69], [5.158, 4.375, 8.539], [3.392, 3.712, 10.256], [1.099, 1.446, 11.434], [4.85, 6.75, 12.508], [3.773, 2.955, 5.771], [7.704, 4.504, 8.574], [6.368, 9.332, 13.995], [3.615, 4.442, 12.821], [3.962, 6.274, 6.05], [1.108, 8.76, 8.16], [1.957, 8.228, 10.438], [6.443, 4.4, 7.543], [5.823, 9.786, 6.594], [7.312, 9.922, 6.005], [7.709, 0.431, 10.354], [1.628, 7.661, 5.824], [3.835, 5.914, 13.486], [6.852, 1.626, 11.012], [0.986, 2.712, 8.651], [5.941, 8.342, 9.151], [6.418, 5.698, 6.551], [5.719, 9.681, 8.222], [8.928, 8.865, 14.441], [2.363, 6.475, 13.786], [4.353, 1.982, 8.229], [0.433, 1.247, 6.168], [5.031, 0.62, 6.12], [8.786, 10.09, 6.557], [7.519, 8.183, 14.234], [5.206, 8.61, 10.559], [8.034, 2.676, 13.972], [1.553, 7.498, 9.061], [9.752, 8.802, 6.294], [9.444, 0.815, 5.706], [1.853, 4.984, 5.729], [2.644, 3.833, 11.678], [0.183, 5.147, 10.289], [6.392, 6.128, 12.326], [10.154, 1.959, 11.86], [1.298, 10.381, 11.724], [2.646, 9.738, 14.956], [5.533, 2.25, 10.331], [0.121, 3.906, 9.298], [8.699, 10.322, 8.173], [7.56, 8.339, 9.447], [6.671, 5.589, 10.808], [4.47, 5.952, 14.993], [0.312, 6.539, 9.535], [1.472, 1.76, 9.863], [2.088, 3.343, 7.663], [1.359, 4.829, 11.385], [8.488, 9.688, 9.635], [4.577, 3.094, 9.363], [7.735, 3.052, 10.988], [6.266, 0.912, 12.35], [5.295, 6.881, 6.694], [6.681, 9.481, 17.887], [8.081, 0.731, 23.379], [7.753, 9.481, 21.566], [4.796, 6.139, 19.241], [7.617, 0.894, 17.949], [9.139, 7.832, 19.506], [10.522, 0.736, 23.328], [5.224, 9.487, 21.369], [0.325, 7.887, 12.431], [2.353, 4.225, 18.008], [1.391, 4.231, 21.854], [2.83, 4.23, 23.381], [5.272, 7.735, 23.328], [9.227, 5.981, 22.954], [8.755, 2.883, 18.3], [8.081, 4.231, 23.383], [2.504, 2.481, 21.566], [10.374, 2.283, 19.283], [7.812, 7.71, 18.022], [1.126, 2.411, 17.744], [7.389, 4.262, 17.905], [6.389, 0.828, 19.753], [2.831, 0.73, 23.38], [3.064, 0.619, 15.867], [10.144, 5.224, 13.635], [5.452, 2.386, 14.654], [7.753, 2.482, 21.567], [3.976, 5.98, 22.955], [3.976, 9.479, 22.954], [6.641, 4.232, 21.856], [1.349, 9.647, 17.642], [10.464, 6.17, 19.231], [10.524, 9.349, 19.09], [2.503, 9.481, 21.566], [1.223, 0.721, 19.726], [6.472, 7.675, 19.738], [8.753, 5.745, 18.145], [0.852, 4.228, 19.641], [7.964, 0.74, 16.09], [6.363, 4.27, 19.638], [1.037, 9.837, 14.883], [1.136, 5.892, 17.621], [4.964, 2.476, 19.235], [1.39, 0.731, 21.855], [9.227, 2.481, 22.956], [10.522, 4.236, 23.325], [10.476, 2.488, 21.37], [9.441, 8.748, 17.212], [8.082, 7.731, 23.38], [1.391, 7.731, 21.852], [9.226, 9.481, 22.955], [2.831, 7.729, 23.378], [10.475, 9.49, 21.369], [10.475, 5.99, 21.369], [5.219, 9.413, 19.323], [9.271, 0.512, 19.055], [3.655, 2.6, 17.6], [2.392, 6.551, 16.021], [2.503, 5.979, 21.566], [2.363, 0.777, 17.857], [6.641, 7.731, 21.854], [6.446, 4.866, 13.284], [6.64, 0.73, 21.854], [3.971, 7.927, 19.211], [7.754, 5.98, 21.568], [10.522, 7.736, 23.325], [3.758, 4.232, 19.538], [3.976, 2.48, 22.956], [5.226, 2.487, 21.372], [5.271, 4.235, 23.327], [5.272, 0.732, 23.326], [5.225, 5.99, 21.371], [7.026, 0.824, 14.334], [3.121, 8.396, 15.79], [3.653, 5.828, 17.559], [5.016, 9.461, 12.367], [9.494, 3.554, 12.875], [6.202, 6.225, 17.695], [10.277, 8.833, 15.595], [1.148, 7.717, 19.748], [3.628, 2.654, 15.447], [3.969, 0.536, 19.048], [6.668, 3.631, 14.445], [6.787, 4.528, 15.944], [6.276, 2.463, 17.726], [2.42, 4.268, 15.858], [5.942, 6.085, 15.943], [0.544, 6.674, 13.64], [7.102, 7.339, 15.577], [0.534, 7.227, 15.339], [7.401, 7.275, 12.856], [2.202, 2.384, 12.251]]}, "run_times": ["melt and quench of 2 cells with the learned potential PET-MAD, 64 runs (164 atoms): 1,983 to 5,738 s each on 4 vCPUs (AMD EPYC, Intel Xeon).", "r²SCAN relaxation, 128 runs (164 atoms): 97 to 1,461 s each on 16 vCPUs (AMD EPYC, Intel Xeon).", "HSE06 single point, 4 runs (164 atoms): 412 to 609 s each on 16 vCPUs (AMD EPYC)."]}